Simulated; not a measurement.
{"formula": "CuAlSeS", "space_group": "Cc", "property": "surface energy and band edges", "of": {"face": "(1 1 -1)", "terminations": ["S, with Al at 0.50 Å beneath it as cut", "Cu, with S at 0.61 Å beneath it as cut"]}, "method": {"name": "r²SCAN on a slab, with HSE06 for the band edges that are marked so", "program": "dft", "known_error": "In our tests on ten faces, ionisation energies were on average 0.4 eV off in HSE06 and 0.8 in r²SCAN, and up to 1.1 and 1.7 too low (MgO), and seven faces' affinities 0.3 and 0.4 eV off on average, and up to 0.9 and 1.2; the surface energy is untested."}, "notes": ["The cut breaks 6.1 Cu–S (2.29 Å), 3.0 Al–S (2.27 Å) and 3.0 Cu–Se (2.44 Å) bonds per nm², for the two new faces together.", "The slab's two sides differ, so its energy and stress are their means, and any pair of numbers is in the order of the terminations.", "The slab is bare and stoichiometric. A learned potential (PET-OMat) chose its cut and starting positions, from which r²SCAN relaxed it, with its middle held. A reconstruction may have been missed.", "The remaining notes are on the crystal's structure and ground state.", "r²SCAN puts Cu's and Ag's filled d levels too high, so such a compound's gap is typically 0.6 to 1.1 eV too narrow, and can close."], "caution": "Some of these results are doubtful; see the notes after them.", "values": {"mean_surface_energy_J_per_m2": 0.58, "ionisation_energy_eV": [5.43, 5.33], "electron_affinity_eV": [3.55, 3.46], "ionisation_energy_hse06_eV": [6.11, 5.97], "electron_affinity_hse06_eV": [3.43, 3.28], "mean_tensile_surface_stress_averaged_over_directions_N_per_m": -0.4, "outer_atoms_move_out_from_slab_middle_A": [{"S": -0.07}, {"Cu": -0.86}]}, "structure": {"cell": {"a": 7.699, "b": 7.698, "c": 6.584, "beta": 125.29}, "sites": [["Cu", "4a", 0, 0.1403, 0], ["Al", "4a", 0.0209, 0.3812, 0.5003], ["Se", "4a", 0.1401, 0.1245, 0.7501], ["S", "4a", 0.1361, 0.3801, 0.2506]], "relaxed_in": "r²SCAN", "starting_structure": "a calculated one from the Open Quantum Materials Database", "slab": {"atoms": 40, "thickness_A": 24.2, "surface_cell": {"a": 5.44, "b": 6.61, "gamma": 114.0}}}, "ground_state": {"method": "r²SCAN", "program": "dft", "energy_above_hull_meV_per_atom": 5, "magnetic_order": "none"}, "notes_on_the_results": {"notes": ["Relaxing moves Cu atoms by up to 1.0 Å, so the values are of a face that has rearranged, and may no longer end as it was cut.", "Another cut of this face gives 0.53 J/m², as the mean of its two sides."]}, "run_times": {"this_property": ["The learned potential PET-OMat, first guess at the structure, which DFT may not use (8 atoms): 7 s on 4 vCPUs (Intel Xeon).", "The learned potential PET-OMat, screening and relaxations of candidate slabs, 3 runs (at most 128 atoms): from 40 s (1 face) to 2.5 min (14 faces) on 16 vCPUs, summing to 4.0 min.", "r²SCAN single point, 14 runs (16 k-points, cell with vacuum): from 9 s (24 atoms) to 41 s (40 atoms) on 16 vCPUs, summing to 4.9 min.", "r²SCAN single point, 11 runs: from 11 s (24 atoms, 6 k-points, cell with vacuum) to 1.7 min (24 atoms, 16 k-points, cell with vacuum) on 4 vCPUs, summing to 5.3 min.", "r²SCAN relaxation in a fixed cell, 12 runs (9 k-points, cell with vacuum): from 11 s (24 atoms, 5 steps) to 47 s (40 atoms, 4 steps) on 16 vCPUs, summing to 4.0 min.", "r²SCAN single point with band energies, 6 runs (40 atoms, 16 k-points, cell with vacuum): from 32 s to 68 s (both of those: bands at 20 k-points) on 16 vCPUs, summing to 4.7 min.", "r²SCAN single point with band energies, 2 runs (8 atoms, bands at 1 k-point): 5 s (60 k-points) and 10 s (48 k-points) on 4 vCPUs.", "HSE06 single point with band energies (8 atoms, 60 k-points, bands at 1 k-point): 24 s on 16 vCPUs (AMD EPYC).", "HSE06 single point, 6 runs (24 atoms, cell with vacuum): from 18 s (4 k-points) to 61 s (6 k-points) on 16 vCPUs, summing to 3.6 min.", "Together these used 6.2 vCPU-hours.", "These runs were for 6 cuts of its faces together."]}}